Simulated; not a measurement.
{"formula": "PdAs2F8", "space_group": "C2/m", "property": "electric field gradients and quadrupole couplings", "method": {"name": "r²SCAN+rVV10", "program": "dft", "known_error": "In our tests on 74 crystals, 83 quadrupole couplings of various elements lay typically 10% from the measured ones, and within 25% four times in five, though small ones can be far off."}, "notes": ["The gradients are for atoms at rest. Vzz is the tensor's principal value of largest size. A coupling is the size of eQVzz/h, for the isotope's tabulated quadrupole moment Q (Stone, IAEA, INDC(NDS)-0833, 2021). A site's number counts its element's sites in the structure's order."], "caution": "The crystal's structure or ground state is in some doubt; see the notes after the results.", "values": {"sites": {"Pd": {"Vzz_1e21_V_per_m2": null}, "As": {"Vzz_1e21_V_per_m2": -26.7, "asymmetry": 0.48, "Vzz_axis": "at 46° to its shortest bond (to F)", "isotope": "75As", "quadrupole_coupling_size_MHz": 201, "highest_NQR_line_MHz": 104}, "F1": {"Vzz_1e21_V_per_m2": 16.4, "asymmetry": 0.13}, "F2": {"Vzz_1e21_V_per_m2": 16.3, "asymmetry": 0.18}, "F3": {"Vzz_1e21_V_per_m2": 16.4, "asymmetry": 0.42}}}, "structure": {"cell": {"a": 11.231, "b": 6.665, "c": 5.179, "beta": 120.99}, "sites": [["Pd", "2a", 0, 0, 0], ["As", "4i", 0.3305, 0, 0.9339], ["F", "4i", 0.1642, 0, 0.6233], ["F", "4i", 0.4036, 0, 0.7044], ["F", "8j", 0.1516, 0.1974, 0.0901]], "relaxed_in": "r²SCAN+rVV10", "starting_structure": "a calculated one from the Alexandria database"}, "ground_state": {"method": "r²SCAN+rVV10", "program": "dft", "energy_above_hull_meV_per_atom": 132, "magnetic_order": "none"}, "notes_on_the_results": {"notes": ["In 10²¹ V/m², Vzz comes out as −42.5 (asymmetry 0.11) at Pd. That isn't given as a value, since it's what is left of large parts that cancel, on which our codes have disagreed.", "By Löwdin's projections, As's p orbital along the axis of Vzz holds 0.72 electrons, and the two across it 0.48 each on average. These counts move charge from anions to cations, so they compare only between sites with like neighbours, and to about 0.03 electron. In our tests such counts followed large changes of a gradient, but not always those of about 10%.", "The remaining notes are on the crystal's structure and ground state.", "The crystal's relaxation moved far from the starting structure.", "In our tests on compounds of Rh, Ir, Pd, Pt or Au with oxygen or a halogen, so narrow a gap in r²SCAN+rVV10 was typically 45 to 65% narrower than HSE06's, which may itself be too wide."]}, "run_times": {"this_property": ["r²SCAN+rVV10 single point with electric field gradients (11 atoms, 252 k-points): 7 s on 16 vCPUs (AMD EPYC).", "r²SCAN+rVV10 single point (11 atoms, 252 k-points): 9 s on 16 vCPUs (AMD EPYC).", "Together these used 4.3 vCPU-minutes."]}}